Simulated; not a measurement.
{"formula": "KHgBr", "space_group": "P4/nmm", "property": "relaxed structure and formation energy", "method": {"name": "r²SCAN+rVV10", "program": "our DFT code"}, "notes": ["A learned potential took the relaxation's first steps, and DFT finished it. No distortion of lower symmetry was looked for, except any that an order of spins or orbitals brings, so the crystal may be unstable against one.", "The values with spin–orbit coupling rest on a further run, with no atom moved. All the others leave it out. In our tests on six compounds, our DFT code and VASP differed by 0.01 eV per atom on average in the coupling's effect on the formation energy.", "The hull is built from a list of measured and predicted phases of these elements, in the same method. Most of those were relaxed by a learned potential and then loosely by DFT, which in a few left the potential's cell as it was.", "The states at the Fermi level are averaged over about 0.1 eV.", "The formation energy is relative to bcc K, solid Hg and solid Br₂.", "Our list of phases has no other structure of this formula, so none was compared."], "values": {"formation_energy_eV_per_atom": -1.194, "energy_above_hull_meV_per_atom": 125, "cohesive_energy_eV_per_atom": 2.24, "band_gap_eV": 0.0, "states_at_fermi_level_per_eV_per_atom": 0.1, "unenhanced_sommerfeld_coefficient_mJ_per_K2_per_mol_of_atoms": 0.24, "density_g_per_cm3": 5.2, "volume_Å3_per_atom": 34.0, "magnetic_order": "none", "formation_energy_with_spin_orbit_eV_per_atom": -1.177, "band_gap_with_spin_orbit_eV": 0.0, "states_at_fermi_level_with_spin_orbit_per_eV_per_atom": 0.1, "dimensions_of_bonding": 3, "is_polar": false, "nearest_neighbours_Å": {"Hg–Hg": 3.18, "K–Br": 3.18}, "neighbours": {"K": "5 Br (4 at 3.18 and 1 at 3.27 Å) and 1 Hg at 3.44 Å", "Hg": "4 Hg at 3.18 Å, 1 Br at 3.35 Å and 1 K at 3.44 Å", "Br": "5 K (4 at 3.18 and 1 at 3.27 Å) and 1 Hg at 3.35 Å [BrK₅ square pyramid]"}, "lowest_mixture_of_other_formulas": [{"formula": "KBr", "space_group": "Fm-3m", "share_of_atoms": 0.667, "formation_energy_eV_per_atom": -1.979, "structure_is_from": "the Materials Project"}, {"formula": "Hg", "share_of_atoms": 0.333}], "energy_above_that_mixture_meV_per_atom": 125}, "structure": {"origin_choice": 2, "cell": {"a": 4.503, "c": 10.059}, "sites": [["K", "2c", 0.25, 0.25, 0.1607], ["Hg", "2c", 0.25, 0.25, 0.5025], ["Br", "2c", 0.25, 0.25, 0.8353]], "relaxed_in": "r²SCAN+rVV10", "before_relaxation": {"source": "a calculated one from the Alexandria database", "space_group": "P4/nmm", "origin_choice": 2, "cell": {"a": 4.655, "c": 10.565}, "sites": [["K", "2c", 0.25, 0.25, 0.1552], ["Hg", "2c", 0.25, 0.25, 0.5051], ["Br", "2c", 0.25, 0.25, 0.8408]]}}, "notes_on_the_results": {"notes": ["No lower state came from starting with parallel spins.", "It has no gap, as the valence and conduction bands overlap, by at least 0.69 eV.", "With spin–orbit coupling it has no gap, as the valence and conduction bands overlap by at least 0.80 eV. Without it there is none, as they overlap by at least 0.69 eV. The two overlaps come from different k-points, so a change in them needn't all be the coupling's."], "on_the_method": {"known_error": "On compounds with a large volume per atom in our tests, it missed measured formation enthalpies by 0.06 eV per atom and volumes by 1.7% on average. Its competing phases and elements may have used any of our builds. Put on one zero, their energies agreed within 0.13 meV per atom in nine of ten, but about one magnetic run in fifty ended in another state."}}, "run_times": {"relaxation_and_ground_state": ["The learned potential PET-MAD, first guess at the structure, which DFT may not use (6 atoms): 10 s on 4 vCPUs (AMD EPYC).", "Our DFT code, r²SCAN+rVV10 single point, 4 runs (6 atoms): from 10 s (75 k-points, spin-polarised) to 18 s (192 k-points, spin-polarised, light settings) on 4 vCPUs (Intel Xeon), summing to 53 s.", "Our DFT code, r²SCAN+rVV10 relaxation (6 atoms, 192 k-points, 7 steps): 23 s on 4 vCPUs (Intel Xeon).", "Our DFT code, r²SCAN+rVV10 relaxation (6 atoms, 432 k-points, 11 steps): 24 s on 16 vCPUs (Intel Xeon).", "Our DFT code, r²SCAN+rVV10 single point with band energies, 2 runs (6 atoms, 216 k-points): 9 s (bands at 115 k-points) and 15 s (bands at 337 k-points) on 16 vCPUs (Intel Xeon).", "Our DFT code, r²SCAN+rVV10 single point with band energies, 2 runs (6 atoms, 216 k-points): 13 s (bands at 7 k-points) and 14 s (bands at 6 k-points) on 4 vCPUs (Intel Xeon).", "Our DFT code, r²SCAN+rVV10 single point with density of states (6 atoms, 147 k-points, 1,176-point k-mesh for the density of states): 17 s on 4 vCPUs (Intel Xeon).", "Our DFT code, r²SCAN+rVV10+SOC single point with density of states (6 atoms, 147 k-points, 1,176-point k-mesh for the density of states): 21 s on 16 vCPUs (Intel Xeon).", "Our DFT code, r²SCAN+rVV10+SOC single point with band energies (6 atoms, 147 k-points, bands at 12 k-points): 7 s on 16 vCPUs (Intel Xeon).", "Together these used 29 vCPU-minutes."]}}